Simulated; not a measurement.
{"formula": "K2C5O9N8", "space_group": "P-1", "property": "relaxed structure and formation energy", "method": {"name": "r²SCAN", "program": "dft", "known_error": "On oxides and halides in our tests, it missed measured formation enthalpies by 0.07 eV per atom and volumes by 1% on average. Its competing phases and elements may have used any of our builds. Put on one zero, their energies agreed within 0.13 meV per atom in nine of ten, but about one magnetic run in fifty ended in another state."}, "notes": ["A learned potential took the relaxation's first steps, and DFT finished it. No distortion of lower symmetry was looked for, except any that an order of spins or orbitals brings, so the crystal may be unstable against one.", "The hull is built from a list of measured and predicted phases of these elements, in the same method. Most of those were relaxed by a learned potential and then loosely by DFT, which in a few left the potential's cell as it was.", "A label such as K1 counts that element's sites, in the structure's order.", "The formation energy is relative to bcc K, graphite, O₂ molecules and N₂ molecules.", "Our list of phases has no other structure of this formula, so none was compared.", "The gap in r²SCAN is typically 20 to 30% too narrow, by our tests."], "values": {"formation_energy_eV_per_atom": -0.236, "energy_above_hull_meV_per_atom": 773, "cohesive_energy_eV_per_atom": 4.56, "band_gap_eV": 2.72, "gap_is_direct": false, "least_direct_gap_eV": 2.75, "density_g_per_cm3": 2.13, "volume_Å3_per_atom": 12.78, "magnetic_order": "none", "dimensions_of_bonding": 3, "is_polar": false, "nearest_neighbours_Å": {"O–N": 1.21, "C–N": 1.31, "N–N": 1.34, "C–O": 1.36, "K–O": 2.68}, "neighbours": {"K1": "5 O at 2.68 to 3.39 Å and 4 N at 2.91 to 3.43 Å [1 more O at 3.63 Å]", "K2": "10 O at 2.82 to 3.18 Å [1 more O at 3.63 Å]", "C1 and C2": "1 N at 1.31 to 1.33 Å and 2 C at 1.42 to 1.45 Å", "C3 and C4": "2 N at 1.31 to 1.39 Å and 1 C at 1.45 Å", "C5": "2 N at 1.32 and 1.34 Å and 1 O at 1.36 Å", "O1": "2 N at 1.35 and 1.45 Å (108° apart) and 1 K at 3.08 Å", "O2, O4, O5 and O8": "1 N at 1.21 to 1.24 Å and 2 K at 2.86 to 3.06 Å", "O3": "1 N at 1.26 Å and 3 K (1 at 2.89, 1 at 3.00 and 1 at 3.18 Å)", "O6": "1 N at 1.25 Å and 1 K at 2.68 Å", "O7": "1 C at 1.36 Å and 1 N at 1.39 Å (C–O–N 107°)", "O9": "1 N at 1.25 Å and 2 K at 2.82 and 3.39 Å", "N1 and N7": "1 C at 1.31 Å, 1 O at 1.35 to 1.39 Å (C–N–O 103 to 107°) and 1 K at 3.35 to 3.43 Å", "N2": "2 O at 1.21 and 1.45 Å and 1 C at 1.33 Å", "N3 and N5": "2 O at 1.24 to 1.26 Å and 1 C at 1.38 to 1.39 Å", "N4": "2 C at 1.32 and 1.36 Å (102° apart) and 1 K at 2.91 Å", "N6": "1 N at 1.34 Å, 1 C at 1.34 Å (N–N–C 118°) and 1 K at 3.06 Å", "N8": "2 O at 1.24 and 1.25 Å and 1 N at 1.34 Å"}, "shortest_distances_of_other_pairs_Å": {"K–C": 3.82}, "lowest_mixture_of_other_formulas": [{"formula": "K2C2O5", "space_group": "P2_1", "share_of_atoms": 0.375, "formation_energy_eV_per_atom": -1.768, "structure_is_from": "our own calculations"}, {"formula": "N2", "space_group": "Pa-3", "share_of_atoms": 0.333, "formation_energy_eV_per_atom": -0.016, "structure_is_from": "the Materials Project"}, {"formula": "CO2", "space_group": "Pa-3", "share_of_atoms": 0.25, "formation_energy_eV_per_atom": -1.365, "structure_is_from": "the Materials Project"}, {"formula": "C", "share_of_atoms": 0.042}], "energy_above_that_mixture_meV_per_atom": 773}, "measured": ["Measured at an unlisted temperature: a = 7.294 Å, b = 7.672 Å, c = 12.581 Å, α = 95.65°, β = 95.02° and γ = 117.94° (Liu et al., Dalton transactions, 2018; COD 7047923). The relaxed volume is 0.3% larger. In the measured cell, the relaxed fractional coordinates put every atom within 0.08 Å of its measured place.", "Measured: volume 12.75 Å³/atom (293 K, diffraction)."], "structure": {"cell": {"a": 7.305, "b": 7.602, "c": 12.692, "alpha": 96.14, "beta": 95.22, "gamma": 117.52}, "sites": [["K", "2i", 0.0193, 0.1979, 0.3212], ["K", "2i", 0.176, 0.82, 0.0293], ["C", "2i", 0.2843, 0.3479, 0.6369], ["C", "2i", 0.2957, 0.3863, 0.75], ["C", "2i", 0.4139, 0.2926, 0.5764], ["C", "2i", 0.4247, 0.3741, 0.8392], ["C", "2i", 0.4751, 0.8017, 0.5515], ["O", "2i", 0.0433, 0.4266, 0.66], ["O", "2i", 0.0841, 0.4854, 0.8428], ["O", "2i", 0.1425, 0.1037, 0.8701], ["O", "2i", 0.2441, 0.4829, 0.0636], ["O", "2i", 0.2622, 0.989, 0.2681], ["O", "2i", 0.3093, 0.3473, 0.1943], ["O", "2i", 0.3348, 0.7534, 0.4613], ["O", "2i", 0.4306, 0.2129, 0.982], ["O", "2i", 0.4706, 0.9648, 0.81], ["N", "2i", 0.1351, 0.3713, 0.5855], ["N", "2i", 0.148, 0.4385, 0.7655], ["N", "2i", 0.3337, 0.2264, 0.901], ["N", "2i", 0.3637, 0.2237, 0.4686], ["N", "2i", 0.3662, 0.4808, 0.137], ["N", "2i", 0.4076, 0.8506, 0.6389], ["N", "2i", 0.4096, 0.689, 0.3767], ["N", "2i", 0.4529, 0.0562, 0.2713]], "relaxed_in": "r²SCAN", "before_relaxation": {"source": "a measured one from the Crystallography Open Database", "space_group": "P-1", "cell": {"a": 7.294, "b": 7.672, "c": 12.581, "alpha": 95.65, "beta": 95.02, "gamma": 117.94}, "sites": [["K", "2i", 0.0143, 0.2002, 0.3228], ["K", "2i", 0.1748, 0.8172, 0.0232], ["C", "2i", 0.2804, 0.3434, 0.6347], ["C", "2i", 0.293, 0.3844, 0.7487], ["C", "2i", 0.4124, 0.2893, 0.5739], ["C", "2i", 0.4231, 0.3738, 0.8385], ["C", "2i", 0.4762, 0.8033, 0.5544], ["O", "2i", 0.0397, 0.4226, 0.659], ["O", "2i", 0.0831, 0.4862, 0.8416], ["O", "2i", 0.1412, 0.1018, 0.8702], ["O", "2i", 0.2447, 0.483, 0.0653], ["O", "2i", 0.2624, 0.9883, 0.2663], ["O", "2i", 0.3104, 0.3486, 0.1967], ["O", "2i", 0.3341, 0.752, 0.4651], ["O", "2i", 0.4301, 0.2136, 0.9825], ["O", "2i", 0.4705, 0.9642, 0.8142], ["N", "2i", 0.1314, 0.365, 0.582], ["N", "2i", 0.1464, 0.4365, 0.763], ["N", "2i", 0.3331, 0.2264, 0.9007], ["N", "2i", 0.3608, 0.2185, 0.4655], ["N", "2i", 0.3677, 0.4816, 0.1388], ["N", "2i", 0.4054, 0.8506, 0.6424], ["N", "2i", 0.4107, 0.688, 0.3788], ["N", "2i", 0.4531, 0.0558, 0.2683]]}}, "notes_on_the_results": {"notes": ["The relaxed crystal is itself among the listed phases, and the Materials Project or the COD lists a sample in its space group.", "No moments survive from a start with parallel spins.", "The band gap is indirect, from the zone-boundary point k = (0, 0.5, 0) to the zone-boundary point k = (0.5, 0, −0.5). The least direct gap lies at the zone-boundary point k = (0, 0.5, 0). Here k is in the reciprocal axes of the conventional cell."]}, "run_times": {"relaxation_and_ground_state": ["The learned potential PET-MAD, first guess at the structure, which DFT may not use (48 atoms): 30 s on 4 vCPUs (Intel Xeon).", "r²SCAN single point, 2 runs (48 atoms): 18 s (18 k-points, spin-polarised) and 23 s (75 k-points) on 16 vCPUs (AMD EPYC).", "r²SCAN relaxation (48 atoms, 18 k-points, 12 steps): 30 s on 16 vCPUs (AMD EPYC).", "r²SCAN single point with band energies, 2 runs (48 atoms, 18 k-points): 18 s (bands at 45 k-points) and 32 s (bands at 90 k-points) on 16 vCPUs (AMD EPYC).", "Together these used 34 vCPU-minutes."]}}